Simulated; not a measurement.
{"formula": "C11H18N2O3S2", "space_group": "P-1", "property": "spin–orbit splittings at the band edges", "method": {"name": "r²SCAN with spin–orbit coupling", "program": "dft", "known_error": "In our tests on 11 semiconductors with no atom heavier than tellurium, r²SCAN's split-off energies were typically 5% under the measured ones (in Carrier and Wei, arXiv:cond-mat/0403409), while its gaps are usually too narrow, and its spin splittings have had only one test against measurement (Sakano et al., arXiv:1205.3005)."}, "notes": ["The bands, and so the gap, were made self-consistent with spin–orbit coupling, with no atom moved.", "The crystal has an inversion, which with time reversal keeps every level twofold, so no band's spins are split.", "Coordinates of k are in the reciprocal axes of the conventional cell.", "The remaining notes are on the crystal's structure and ground state.", "In a crystal of molecules, the gap in r²SCAN+rVV10 was typically 35 to 45% narrower than by G₀W₀ in our tests."], "structure": {"cell": {"a": 7.904, "b": 8.159, "c": 11.186, "alpha": 88.56, "beta": 71.46, "gamma": 73.28}, "sites": [["C", "2i", 0.0485, 0.395, 0.3224], ["C", "2i", 0.0672, 0.3271, 0.1926], ["C", "2i", 0.1018, 0.579, 0.8479], ["C", "2i", 0.1539, 0.8968, 0.5974], ["C", "2i", 0.2253, 0.1574, 0.5748], ["C", "2i", 0.237, 0.7023, 0.5738], ["C", "2i", 0.2662, 0.6516, 0.7958], ["C", "2i", 0.3331, 0.1918, 0.9601], ["C", "2i", 0.3622, 0.623, 0.6535], ["C", "2i", 0.3644, 0.7445, 0.1283], ["C", "2i", 0.4548, 0.9412, 0.2438], ["H", "2i", 0.08, 0.19, 0.1921], ["H", "2i", 0.058, 0.5964, 0.9505], ["H", "2i", 0.1095, 0.5625, 0.4937], ["H", "2i", 0.1421, 0.4409, 0.8226], ["H", "2i", 0.1418, 0.1992, 0.5127], ["H", "2i", 0.1421, 0.2059, 0.672], ["H", "2i", 0.2194, 0.789, 0.8248], ["H", "2i", 0.2254, 0.8352, 0.1667], ["H", "2i", 0.3259, 0.6826, 0.4747], ["H", "2i", 0.3515, 0.1968, 0.5434], ["H", "2i", 0.3835, 0.7039, 0.0318], ["H", "2i", 0.3268, 0.9274, 0.311], ["H", "2i", 0.3706, 0.593, 0.8413], ["H", "2i", 0.4151, 0.4852, 0.6258], ["H", "2i", 0.3732, 0.6334, 0.1853], ["H", "2i", 0.4337, 0.0751, 0.2208], ["H", "2i", 0.4317, 0.0931, 0.7164], ["H", "2i", 0.4825, 0.673, 0.6273], ["O", "2i", 0.0105, 0.0262, 0.3653], ["O", "2i", 0.1594, 0.4668, 0.3383], ["O", "2i", 0.2897, 0.972, 0.5665], ["N", "2i", 0.0974, 0.6175, 0.579], ["N", "2i", 0.4979, 0.1702, 0.8691], ["S", "2i", 0.1829, 0.0867, 0.9534], ["S", "2i", 0.2888, 0.3442, 0.0856]], "relaxed_in": "r²SCAN+rVV10", "starting_structure": "a measured one from the Crystallography Open Database"}, "values": {"r²SCAN_gap_without_the_coupling_eV": 3.28, "r²SCAN_gap_with_the_coupling_eV": 3.28, "valence_top_at": "zone-boundary point k = (0, 0.5, 0)", "conduction_bottom_at": "zone-boundary point k = (0, 0.5, −0.5)", "valence_spin_splitting_meV": 0, "valence_spin_splitting_coefficient_α_eV_Å": 0, "conduction_spin_splitting_meV": 0, "conduction_spin_splitting_coefficient_α_eV_Å": 0}, "ground_state": {"method": "r²SCAN+rVV10", "program": "dft", "energy_above_hull_meV_per_atom": 167, "magnetic_order": "none"}, "notes_on_the_results": {"notes": ["Without the coupling, neither edge is a threefold level that lies clear of the other bands, so no split-off energy is given.", "The remaining notes are on the crystal's structure and ground state.", "Its volume ends 5% smaller than in the measured structure from which it began. The calculation leaves out thermal and zero-point expansion."]}, "run_times": {"this_property": ["r²SCAN single point, 2 runs (72 atoms): 9 s (18 k-points) and 41 s (75 k-points) on 16 vCPUs (Intel Xeon).", "r²SCAN single point with band energies, 2 runs (72 atoms, 18 k-points): 41 s (bands at 59 k-points) and 44 s (bands at 96 k-points) on 16 vCPUs (Intel Xeon).", "r²SCAN+SOC single point with band energies (72 atoms, 18 k-points, with a search for the band edges over many further k-points): 40 s on 16 vCPUs (Intel Xeon).", "Together these used 47 vCPU-minutes."]}}